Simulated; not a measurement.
{"formula": "ScMg3Cu8", "space_group": "P3m1", "property": "orbital make-up of the electronic states", "method": {"name": "r²SCAN, with Löwdin's projections of the states", "program": "our DFT code", "known_error": "In our tests on 61 crystals, our DFT code and VASP agreed within 0.05 eV on a centre and 1 point on a share nine times in ten, but another choice of orbitals often changes a share by 10 to 60% of itself, and typically moves a centre by 0.1 eV, or by 0.3 for an early metal's d and 0.7 for a metal's p."}, "notes": ["Our DFT code projects the states on free atoms' orbitals, made orthogonal by Löwdin's method, and our own script averages over energy, so counts and shares are approximate.", "A shell's centre is the mean energy of the middle 80% of its filled states, over all its element's atoms, and its marks are the means around their 10% and 90% points. Its count includes its share of the bonds, so a formally empty shell has one too.", "Energies are from the Fermi level, and states are counted down to −12 eV, or −17 for Sc 3d. A shell may have gaps between its marks, so its centre is a mean and needn't be a level. Weight in a distant band can pull a mark far out, and the centre too.", "Densities of states are of both spins, and are converged to about 5%, except beside narrow peaks and in dips. Those at the Fermi level are averaged over about 0.1 eV, so beside a steep edge they take in its tail.", "The d shell of Sc is wide enough to take in part of the neighbours' states, so its weight in the filled states and at the Fermi level can be too high."], "caution": "Some of these results are doubtful; see the notes after them.", "values": {"filled_shells": {"Sc 3d": {"electrons_per_atom": 2.1, "centre_eV": -2.14, "lower_mark_eV": -4.9, "upper_mark_eV": -0.2}, "Cu 3d": {"electrons_per_atom": 9.8, "centre_eV": -3.21, "lower_mark_eV": -4.4, "upper_mark_eV": -2.1}}, "states_at_the_fermi_level_per_eV_per_atom": 0.58, "mean_states_per_eV_per_atom_in_ranges_from_the_fermi_level": {"−1.5 to 0 eV": 0.4, "−0.3 to 0 eV": 0.42, "0 to 0.3 eV": 0.49, "0 to 1.5 eV": 0.39}, "shares_at_the_fermi_level_percent": {"Sc 3d": 21, "Cu 3d": 15, "the rest": 64}, "states_at_the_fermi_level_per_eV_per_atom_of_its_element": {"Sc 3d": 1.47, "Cu 3d": 0.13}}, "structure": {"cell": {"a": 4.942, "c": 8.035}, "sites": [["Sc", "1a", 0, 0, 0], ["Mg", "1a", 0, 0, 0.3818], ["Mg", "1b", "1/3", "2/3", 0.4959], ["Mg", "1b", "1/3", "2/3", 0.8659], ["Cu", "1c", "2/3", "1/3", 0.4329], ["Cu", "1c", "2/3", "1/3", 0.9362], ["Cu", "3d", 0.4972, 0.5028, 0.1858], ["Cu", "3d", 0.8347, 0.1653, 0.6864]], "relaxed_in": "r²SCAN", "starting_structure": "a calculated one from the Alexandria database"}, "ground_state": {"method": "r²SCAN", "program": "our DFT code", "energy_above_hull_meV_per_atom": 7, "magnetic_order": "none"}, "notes_on_the_results": {"notes": ["Within 1.5 eV of the Fermi level the density of states, per eV and atom and averaged over about 0.1 eV, is highest (0.58) at the Fermi level. Within 1.5 eV of the Fermi level it is lowest (0.24) at +0.45 eV.", "The rest of the states lies in shells that aren't named, such as most elements' outer s, or in no orbital, as between the atoms. At the Fermi level it is so large that the named shells are a poor description. Most metals' empty p shells aren't projected on, so their neighbours' counts and shares take in part of that weight."]}, "run_times": {"this_property": ["Our DFT code, r²SCAN single point with density of states (12 atoms, 320 k-points, 1,800-point k-mesh for the density of states): 61 s on 16 vCPUs (Intel Xeon)."]}}